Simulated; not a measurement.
{"film": "amorphous In–Ga–Zn oxide (In:Ga:Zn = 2:1:2)", "defect": "one added F", "series": "Added F atoms in amorphous In–Ga–Zn oxide (In:Ga:Zn = 2:1:2), from site to site", "method": "Plane-wave PAW DFT in our DFT code, at the one k-point (¼, ¼, ¼) and at the film's own fixed lattice. r²SCAN found the structures, with the middle of a smooth cutoff at 330 eV in the searches and then at 540 eV. HSE06, DD-PBE0 and HISS are single points at those structures, at 510 eV. DD-PBE0 has 1/ε∞ = 0.265 of exact exchange, by the film's calculated ε∞, and HISS is a double range-separated hybrid. An even number of electrons was relaxed without spin, and then tested for a lower magnetic state in r²SCAN, but not in the hybrids. \"HSE06, relaxed\" is no single point, but has each structure converged again in HSE06. At each charge DFT relaxed starting structures about the site. Where a first round of those gave a form of the wanted sort, with an even number of electrons, a learned potential proposed more. The lowest form of that sort was taken, which needn't be the lowest in the cell. Where hops were searched, it then settled, step by step, into any lower minimum that it reaches with its charge kept, either over less than 0.2 eV or, if that minimum is no hop away, by a way no higher than its lowest hop. The film wasn't annealed about it. Only the ion F⁻ was searched, between the film's atoms or in the place of an O that it pushes out. The first starts lay within about 3.5 Å of the chosen O, and were followed wherever they relaxed to. A formation energy has the Fermi level at the same method's conduction edge, counts F from ½F₂ at rest, and has Kumagai and Oba's correction for a charge's images. The edges are from a 2×2×2 mesh through Γ. Electrons that spread over more than a quarter of the atoms are the band's, and give no value. Atoms' charges and spins, lengths and harmonic wavenumbers are r²SCAN's, the last with all but the defect's own atoms held. A free energy adds the ideal gases, those atoms' modes and an O₂'s spin states, less the chosen O's three modes for each O of the film that those atoms include or replace, and no other change in the film's vibrations or edges. To see whether the glass itself had relaxed, each of r²SCAN's forms was undone and relaxed, which can miss a gain. A form one hop away wasn't, and may include one. It's the end of a hop that was recorded, and others may end lower. In, Ga and Zn count as bonded to O, F or N within 2.65, 2.35 and 2.5 Å, and to Cl within 0.35 more. Two anions are bonded within 2.1 Å, or 2.3 with Cl. A metal's count of O leaves out an added O₂. Its bond to O is broken or made if it passes that length by 0.15 Å on both sides. Coordinates are in Å from the middle of the defect's anions, or from the O that has most of a lone hole, as are a form's distances to the chosen site and to other forms. The film's change leaves out any atom that is added or taken out, with its bonds.", "film's_making": "The film is modelled by 7 cubic, periodic and stoichiometric cells of 161 atoms, with no surface and no hydrogen of their own. A learned potential cooled each from a melt, at 10 K/ps from 1,900 to 700 K, at no pressure. 1 more of this film's cells was dropped for beginning to crystallise. r²SCAN relaxed the cells to zero pressure, though a cube keeps a shear stress of about 1 GPa, and aged them: it put a vacancy (neutral, and +2) or a proton at each O, or a hydride beside each metal atom, relaxed, undid that and relaxed again, and kept any form that was over 0.04 eV lower with no O–O or metal–metal bond. A wider search can still find lower ones. A sputtered or ALD film isn't made so, and its structure may differ.", "known_errors": "At 30 sites of ten such defects in three compositions, r²SCAN's search was repeated with up to twice the starts and other random shakes. Of their 55 forms, 51 kept their energy within 0.05 eV. The other four differed by 0.3 to 0.5 eV (20 to 35% of r²SCAN's mean gap), two each way, so a search can miss a lower form. In cells four times as large, relaxed again in r²SCAN at the lower cutoff and with no new search, 55 formation energies moved by 0.13 eV, and 39 levels by 0.12 (root mean squares; both about 9% of that gap). Those of charged added O, of two holes and of two trapped electrons moved by up to 0.5. At the same structures, 16 r²SCAN levels differed in VASP by 0.04 eV, and 47 formation energies by 0.08 (root mean squares; 3 and 6% of that gap).", "lab_check": "No energy or level of this defect in an amorphous film was compared with a measurement, so those and their trends with composition are unchecked. In crystals, the enthalpies of making ZnF₂ and GaF₃ from their metals' oxides and F₂, with O₂ given off, were compared with measured ones, at 298 K and with r²SCAN's harmonic modes. HSE06's were 2.5% off (0.05 eV for each F; a root mean square), within our bar of 0.2 eV, r²SCAN's and DD-PBE0's 3%, and HISS's 6%. HSE06's gap of amorphous InGaZnO₄ is 21% under measured ones, and DD-PBE0's and HISS's are 8 to 9% over.", "cell": {"atoms": "In28 Ga14 Zn28 O91", "side_Å": 12.69, "film's_density_g/cm³": 6.03}, "site": "cell 7, site 71, an O that was chosen at random, apart from its cell's others", "cell's_gap_eV": {"r²SCAN": 1.11, "HSE06": 2.23, "DD-PBE0": 3.07, "HISS": 3.14, "HSE06, relaxed": 2.27}, "calculated_static_permittivity_in_the_correction": 13.2, "charges": [{"charge": "−1", "starting_structures": "54", "it_is": "a fluoride ion", "its_anions": [{"atom": "F", "its_metals_(and_how_many_O_each_has)": "Zn at 2.06 Å (4 O), In at 2.10 Å (4 O), Zn at 2.14 Å (3 O)", "Bader_charge_e": -0.8}], "from_the_chosen_site_Å": 4.0, "film's_change": {"furthest_move": "O by 1.55 Å", "move_over_0.5_Å": "10 O, 4 Zn and 1 In", "bonds_broken": "4 In–O and 9 Zn–O", "bonds_made": "4 In–O and 7 Zn–O"}, "atoms_within_3.5_Å_xyz": "F 0.00 0.00 0.00; Zn -1.06 1.74 -0.31; In 0.44 -1.35 1.54; Zn -0.01 -0.87 -1.96; O -2.29 0.27 -0.91; O 0.89 2.41 -0.21; O 1.76 -0.41 -1.85; O 2.30 -0.49 1.28; In 2.53 0.93 -0.45; Ga -2.26 -1.55 -0.32; O -1.60 -1.87 1.39; O -1.10 -2.32 -1.50; O -0.11 -0.03 3.11", "its_own_atoms'_wavenumbers_cm⁻¹": [438, 280, 260], "formation_energy_eV": {"r²SCAN": -2.84, "HSE06": -2.82, "DD-PBE0": -3.24, "HISS": -3.65, "HSE06, relaxed": -2.84}, "of_which_the_images'_correction_in_r²SCAN_eV": 0.05, "to_add_for_a_free_energy_eV": {"against": "1 bar of F₂"}}], "notes": ["At charge −1, the film doesn't go back once the defect is undone, but in r²SCAN stays 0.09 eV over where it began."], "note_on_the_runs": "A run of rough relaxations has up to four, with the time of all and the steps of the longest.", "run_times": ["rough r²SCAN relaxations of a search, in our DFT code, 17 runs (161 to 162 atoms): 86 to 1,694 s each on 4 vCPUs (AMD EPYC, Intel Xeon).", "relaxations with a learned potential, and not DFT (162 atoms): 4 s on one shared H100.", "r²SCAN relaxation and single point, in our DFT code, 2 runs (161 to 162 atoms): 154 to 436 s each on 8 vCPUs (AMD EPYC, Intel Xeon).", "single points in HSE06, DD-PBE0, HISS, with the search for lower states, in our DFT code (162 atoms): 58 s on one H100.", "HSE06 relaxation and single point, in our DFT code (162 atoms): 25 s on one H100.", "r²SCAN force constants by finite differences, in our DFT code, 2 runs (161 to 162 atoms): 158 to 580 s each on 8 vCPUs (AMD EPYC, Intel Xeon).", "the molecule F₂ in each method, with its modes, in our DFT code (2 atoms): 199 s on 8 vCPUs (AMD EPYC).", "rough r²SCAN relaxations of a search, in our DFT code (161 atoms): 15 s on one H100.", "r²SCAN relaxation and single point, in our DFT code (161 atoms): 20 s on one H200.", "single points in HSE06, DD-PBE0, HISS, with the search for lower states, in our DFT code (161 atoms): 41 s on one H200.", "HSE06 relaxation and single point, in our DFT code (161 atoms): 20 s on one H200.", "single points in r²SCAN, HSE06, DD-PBE0, HISS, with the search for lower states, in our DFT code (161 atoms): 128 s on one H200.", "single points in HSE06, with the search for lower states, in our DFT code (161 atoms): 36 s on one H200."]}